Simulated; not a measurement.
{"formula": "Sr2ZnSbAs", "space_group": "Cmc2_1", "property": "band gap", "method": {"name": "HSE06, without phonons or spin–orbit coupling, but for the values that name the coupling", "program": "dft", "known_error": "In our tests on 27 semiconductors to which it gave under 1 eV, HSE06 missed the measured gap by 0.2 eV on average."}, "notes": ["HSE06's band edges were sought on its k-mesh, at points where the ground state's bands lie at or near their edges, and where its own levels pointed to a narrower gap. So a place that symmetry doesn't fix is usually taken from those bands, and is only rough.", "The change that spin–orbit coupling makes to the gap is from HSE06 made self-consistent with it.", "In our tests on 16 gaps under 4 eV, HSE06 with the coupling was 0.2 eV narrower than measured on average, and it can be 1 eV narrower in an ionic crystal.", "Coordinates of k are in the reciprocal axes of the conventional cell."], "caution": "The crystal's structure or ground state is in some doubt; see the notes after the results.", "structure": {"cell": {"a": 4.413, "b": 18.489, "c": 7.269}, "sites": [["Sr", "4a", 0, 0.0122, 0], ["Sr", "4a", 0, 0.1946, 0.2498], ["Zn", "4a", 0, 0.3747, 0.0809], ["Sb", "4a", 0, 0.1657, 0.7495], ["As", "4a", 0, 0.4281, 0.7752]], "relaxed_in": "r²SCAN+rVV10", "starting_structure": "a calculated one from the Open Quantum Materials Database"}, "values": {"band_gap_eV": 0.71, "gap_type": "indirect", "valence_top_at": "Γ", "conduction_bottom_at": "near k = (0.48, 0.02, 0)", "least_direct_gap_eV": 1.37, "least_direct_gap_at": "near k = (0, 0.19, 0)", "band_gap_with_spin_orbit_eV": 0.64, "least_direct_gap_with_spin_orbit_eV": 1.31}, "ground_state": {"method": "r²SCAN+rVV10", "program": "dft", "energy_above_hull_meV_per_atom": 2, "band_gap_eV": 0.42, "band_gap_with_spin_orbit_eV": 0.37, "magnetic_order": "none"}, "notes_on_the_results": {"notes": ["The remaining notes are on the crystal's structure and ground state.", "The crystal's relaxation moved far from the starting structure."]}, "run_times": {"this_property": ["HSE06 single point with band energies, 2 runs (10 atoms): 21 s (36 k-points, bands at 2 k-points) and 26 s (48 k-points, bands at 3 k-points) on 16 vCPUs (AMD EPYC).", "HSE06+SOC single point with band energies (10 atoms, 36 k-points, bands at 2 k-points): 92 s on 32 vCPUs (AMD EPYC).", "Together these used 62 vCPU-minutes."]}}